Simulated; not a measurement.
{"formula": "K4ScPu3S8", "space_group": "R-3m", "property": "refractive index and optical absorption", "method": {"name": "r²SCAN+rVV10 by independent particles, moved to HSE06's gap, without excitons, local fields, phonons or spin–orbit coupling", "program": "dft", "known_error": "We have no test on magnets, and in our tests on 54 other crystals with direct gaps over 1.2 eV, it missed the refractive index measured below the gap by 3% on average."}, "notes": ["Spin–orbit coupling, which is left out, splits a partly filled f shell, and may change the gap and this spectrum markedly.", "The onsets share the error of HSE06's gap. We have no test on such magnets, and in our tests on four magnetic dioxides of actinides HSE06 missed the measured gap by 0.3 eV on average.", "Coordinates of k are in the reciprocal axes of the conventional cell.", "The remaining notes are on the crystal's structure and ground state.", "A partly filled 5f shell has several states in r²SCAN, and a calculation can end in one that is up to 0.1 eV per atom above the lowest, with another gap and another ranking of the magnetic orders.", "r²SCAN puts the filled 5f levels of plutonium too high and the empty ones too low, so the real gap may be much wider than r²SCAN's.", "With spin–orbit coupling a gap in r²SCAN+rVV10 is usually too narrow, so it needn't be nearer the real one than the gap without.", "r²SCAN+rVV10 can choose the wrong magnetic order, or give one to a crystal that really has none."], "caution": "Some of these results are doubtful; see the notes after them.", "values": {"refractive_index_at_long_wavelengths": 2.27, "electronic_permittivity": 5.14, "refractive_index_at_589_nm": 2.64, "refractive_index_at_589_nm_by_polarisation": {"across c": 2.83, "along c": 2.21}, "birefringence_at_long_wavelengths": 0.275, "birefringence_at_589_nm": 0.622, "abbe_number": null, "onset_of_direct_absorption_at_1_per_μm_eV": 2.14, "onset_above_band_gap_eV": 0.0, "onset_of_direct_absorption_at_10_per_μm_eV": 2.28, "direct_absorption_at_589_nm_per_μm": 0, "efficiency_of_an_ideal_solar_cell_0.5_μm_thick_by_direct_absorption_percent": 19.6}, "structure": {"cell": {"a": 8.109, "c": 21.7}, "sites": [["K", "3a", 0, 0, 0], ["K", "9e", 0.5, 0, 0], ["Sc", "3b", 0, 0, 0.5], ["Pu", "9d", 0.5, 0, 0.5], ["S", "6c", 0, 0, 0.2365], ["S", "18h", 0.1588, 0.8412, 0.5668]], "relaxed_in": "r²SCAN+rVV10", "starting_structure": "a calculated one from the Alexandria database"}, "ground_state": {"method": "r²SCAN+rVV10", "program": "dft", "energy_above_hull_meV_per_atom": 8, "magnetic_order": "ferromagnetic", "kind_of_order_is_decided_in_this_method": false}, "notes_on_the_results": {"notes": ["Every transition is moved up by 1.43 eV, which makes the least direct gap 2.14 eV, as in HSE06. That is also its band gap. The calculated cell is nearly 4 copies of a smaller one, whose bands it folds together, so the least direct gap here may be an indirect gap of that smaller cell.", "The transition across r²SCAN+rVV10's least direct gap, at a point near k = (0.25, 0.21, 0.07) in this cell's folded zone, is forbidden or nearly so: its Kane energy 2|p|²/m is under 0.01 eV. No transition at that point up to 3.0 eV higher has a mean Kane energy of 1 eV.", "The polarisations' onsets lie close together: their spread, from where one reaches 1 per μm to where all do, is 0.01 eV.", "Up to 9 eV, the mean ε₂, smoothed by 0.1 eV, has peaks of 1.6 at 2.4 eV, 3.9 at 3.1 eV, 4.7 at 5.1 eV and 5.1 at 6.5 eV.", "The mean index rises by 0.0088 from 656 to 486 nm, for an Abbe number of 186.8, which doesn't count, since the crystal absorbs at or near those wavelengths.", "Sunlight (AM1.5G) offers 11.7 mA/cm² above the band gap of 2.14 eV, of which a film 500 nm thick on a mirror, with no reflection at its front, absorbs 11.6. With only the radiative loss of a perfect absorber with that gap, a film's efficiency would be 19.6%. That is as uncertain as the absorption near the edge.", "The shift exceeds the gap that it corrects, so the strength of the absorption near the edge is uncertain. Where that absorption is strong, the index is uncertain too, even at long wavelengths. In a magnet one shift for all transitions is crude, and those within an ion's own shell, which colour many such crystals, are missing. With Pu, spin–orbit coupling could lower the edge by anything from almost nothing to about 1.2 eV, and no value from this spectrum is corrected for that. If p, d or f levels of Pu form a band edge, spin–orbit coupling mixes them, which can brighten a weak or forbidden transition, though not one that parity forbids. r²SCAN+rVV10 misplaces the f levels of Pu, so the transitions from or to them are unreliable.", "The remaining notes are on the crystal's structure and ground state.", "The ground state's moments on plutonium are the spins alone, without the orbital moments that spin–orbit coupling brings. The real moments on plutonium, and their order, may be quite different, or they may vanish.", "The magnetic order is undecided, since the lowest states are too close to rank with confidence."]}, "run_times": {"this_property": ["HSE06 single point with band energies, 2 runs (16 atoms, 16 k-points, bands at 3 k-points, spin-polarised): 5.5 to 5.7 min each on 16 vCPUs (Intel Xeon).", "PBEsol+U single point, 2 runs (16 atoms, 9 k-points, spin-polarised): 17 to 52 s each on 4 vCPUs (Intel Xeon).", "PBEsol+U search for the lowest filling of the orbitals (16 atoms, 9 k-points, spin-polarised, light settings): 2.6 min on 4 vCPUs (Intel Xeon).", "r²SCAN+rVV10 single point with independent-particle optics, 2 runs (16 atoms, 100 k-points, spin-polarised): 93 s (1 k-point for the optics, 66 empty bands) and 7.2 min (116 empty bands, k·p interpolation between the k-points) on 16 vCPUs (Intel Xeon).", "Together these used 5.6 vCPU-hours."]}}